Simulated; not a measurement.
{"formula": "Sc2MnGe2", "space_group": "C2/m", "property": "altermagnetism and spin splitting", "method": {"name": "r²SCAN", "program": "dft", "known_error": "Its classing of a given order agreed with a second analysis for all 137 antiferromagnets in our tests, so it is as sure as the calculated order and structure."}, "notes": ["In the calculated order, spins are opposed in all of the Mn–Mn pairs at 3.15 Å and in none at 4.07 Å. The real crystal's pattern can be another.", "The remaining notes are on the crystal's structure and ground state.", "r²SCAN can give a metal moments that are too large, or that the real one lacks, and can choose the wrong order."], "values": {"is_altermagnet": false, "largest_spin_moment_within_a_sphere_μB": 3.37}, "structure": {"cell": {"a": 10.419, "b": 4.074, "c": 9.642, "beta": 117.5}, "sites": [["Sc", "4i", 0.0075, 0, 0.1776], ["Sc", "4i", 0.1829, 0, 0.6055], ["Mn", "4i", 0.2799, 0, 0.136], ["Ge", "4i", 0.3623, 0, 0.9276], ["Ge", "4i", 0.4743, 0, 0.6165]], "relaxed_in": "r²SCAN", "starting_structure": "a calculated one from the Open Quantum Materials Database"}, "ground_state": {"method": "r²SCAN", "program": "dft", "energy_above_hull_meV_per_atom": 24, "magnetic_order": "antiferromagnetic"}, "notes_on_the_results": {"notes": ["It isn't an altermagnet, since an inversion takes one spin's atoms to the other's, which makes the two spins' bands the same at every k-point. None of the orders that were searched is one."]}}